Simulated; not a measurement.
{"formula": "La2Re3B7", "space_group": "Pcca", "property": "electric field gradients and quadrupole couplings", "method": {"name": "r²SCAN", "program": "dft", "known_error": "In our tests on 74 crystals, 83 quadrupole couplings of various elements lay typically 10% from the measured ones, and within 25% four times in five, though small ones can be far off."}, "notes": ["The gradients are for atoms at rest. Vzz is the tensor's principal value of largest size. A coupling is the size of eQVzz/h, for the isotope's tabulated quadrupole moment Q (Stone, IAEA, INDC(NDS)-0833, 2021). A site's number counts its element's sites in the structure's order. The gradients are calculated with harder PAW data than usual, which can change the gradients at elements other than Re by about a tenth.", "Spin–orbit coupling is left out, which can move the gradients at and beside Re. In our tests it moved some heavy elements' by next to nothing, and Bi's in Bi₂Se₃ by over half."], "caution": "Some of these results are doubtful; see the notes after them.", "values": {"sites": {"La": {"Vzz_1e21_V_per_m2": -16.9, "asymmetry": 0.81, "isotope": "139La", "quadrupole_coupling_size_MHz": 84.3, "highest_NQR_line_MHz": 16.8}, "Re1": {"Vzz_1e21_V_per_m2": -5.65, "asymmetry": 0.77, "Vzz_axis": "at 37° to its shortest bond (to B)", "isotope": "187Re", "quadrupole_coupling_size_MHz": 265, "highest_NQR_line_MHz": 72.8}, "Re2": {"Vzz_1e21_V_per_m2": -32.1, "asymmetry": 0.6, "Vzz_axis": "towards a neighbouring B", "isotope": "187Re", "quadrupole_coupling_size_MHz": 1507, "highest_NQR_line_MHz": 426}, "B1": {"Vzz_1e21_V_per_m2": -1.56, "asymmetry": 0.02, "isotope": "11B", "quadrupole_coupling_size_MHz": 1.53, "highest_NQR_line_MHz": 0.766}, "B2": {"Vzz_1e21_V_per_m2": -0.64, "asymmetry": 0.67, "isotope": "11B", "quadrupole_coupling_size_MHz": 0.631, "highest_NQR_line_MHz": 0.338}, "B3": {"Vzz_1e21_V_per_m2": -0.97, "asymmetry": 0.2, "isotope": "11B", "quadrupole_coupling_size_MHz": 0.95, "highest_NQR_line_MHz": 0.478}, "B4": {"Vzz_1e21_V_per_m2": 1.55, "asymmetry": 0.35, "isotope": "11B", "quadrupole_coupling_size_MHz": 1.52, "highest_NQR_line_MHz": 0.776}}}, "structure": {"cell": {"a": 7.678, "b": 6.785, "c": 11.658}, "sites": [["La", "8f", 0.1764, 0.2363, 0.1779], ["Re", "4d", 0.25, 0, 0.4321], ["Re", "8f", 0.0909, 0.3948, 0.9195], ["B", "4c", 0, 0.6328, 0.25], ["B", "8f", 0.0328, 0.1043, 0.5406], ["B", "8f", 0.0402, 0.1236, 0.8171], ["B", "8f", 0.1291, 0.3032, 0.4615]], "relaxed_in": "r²SCAN", "starting_structure": "a measured one from the Crystallography Open Database"}, "ground_state": {"method": "r²SCAN", "program": "dft", "energy_above_hull_meV_per_atom": 0, "magnetic_order": "none"}, "notes_on_the_results": {"notes": ["By Löwdin's projections, Re1's d orbitals hold 5.83 electrons, and dxy + dx²−y² − (dxz + dyz)/2 − dz² is +0.17, with z along the axis of Vzz; Re2's d orbitals hold 5.82 electrons, and dxy + dx²−y² − (dxz + dyz)/2 − dz² is −0.09, with z along the axis of Vzz. These counts move charge from anions to cations, so they compare only between sites with like neighbours, and to about 0.03 electron. A positive imbalance makes Vzz more positive, but uneven p orbitals, which aren't counted, often outweigh it.", "At La, B1, B2, B3 and B4, a coarser mesh of k-points may change the gradient by up to a quarter, or by 0.04 × 10²¹ V/m² where it is small.", "Where the asymmetry is near 1, Vzz's sign and axis say little."]}, "run_times": {"this_property": ["r²SCAN single point with electric field gradients, 2 runs (48 atoms, 800 eV cutoff): 72 s (90 k-points) and 2.9 min (180 k-points) on 16 vCPUs (AMD EPYC).", "r²SCAN single point (48 atoms, 150 k-points): 56 s on 16 vCPUs (AMD EPYC).", "Together these used 80 vCPU-minutes."]}}